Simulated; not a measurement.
{"formula": "GaN", "space_group": "P6_3mc", "property": "point defect", "of": {"defect": "Be on Ga's site"}, "method": {"name": "DD-RSH-CAM supercell at one k-point, with the atoms relaxed from where r²SCAN left them after a search in PBEsol, and corrected for its size, with r²SCAN's changes of energy in a larger supercell of 140 atoms", "program": "VASP 6.6.1, with our DFT code for the band gap and the permittivities, and pydefect 0.10.1 for the correction", "known_error": "Four deep acceptors' levels were 0.4 to 1.2 eV deeper than measured; those tests had no larger supercell and no relaxation in the hybrid. This method failed a later check on impurities of many sorts, though it would have passed without the cases in Ge. It missed 6 of 24 measured levels, and we allowed at most a fifth. With each missed one put at a band edge, it was off by 19% of the gap on average, and a guess of mid-gap by 28%. That leaves out 82 more, which it hadn't settled or hadn't been run for. Of the 17 in hosts other than Ge it missed 3, and was off by 14%, against that guess's 25%."}, "notes": ["Charges from +1 to −1 were calculated, in a supercell of 72 atoms whose images lie 9.5 Å apart. There, at one mean-value k-point, away from Γ, VASP relaxed ten defect structures with PBEsol, and then, with r²SCAN, the best at each charge that the defect held. A relaxation stops, often at its first step in the second functional, once it is predicted to gain under 4 meV more in the first or 8 meV in the second, and that gain is counted. One that runs out of steps may have up to 50 meV left. The size correction (after Kumagai and Oba) uses a static permittivity of 9.6 to 10.6 by axis.", "Only the nearest neighbours are listed, so longer bonds may be left out.", "The remaining notes are on the crystal's structure and ground state.", "The gap in r²SCAN is typically 20 to 30% too narrow, by our tests."], "values": {"host_band_gap_eV": 3.63, "stable_charges": [0, -1], "transition_levels": [{"charges": "0/-1", "above_valence_band_eV": 1.09, "below_conduction_band_eV": 2.54}], "capture_of_a_carrier": {"charge_before": 0, "captures": "electron", "zero_phonon_line_eV": 2.54, "relaxation_energy_eV": 1.21, "mean_phonon_energy_meV": 48, "huang_rhys_factor": 25.3, "classical_barrier_to_nonradiative_capture_eV": 0.36, "emission_peak_if_radiative_eV": 1.33, "emission_width_at_300_K_eV": 0.66}}, "measured": ["Measured on GaN (P63mc): defect level above the valence band 250 meV (for Be, acceptor, optical, approximate, photoluminescence).", "Measured on GaN (P63mc): defect level above the valence band 0.113 eV (for Be, acceptor, -/0 transition, Ga site, photoluminescence).", "Measured on GaN (P63mc): defect level above the valence band 127 meV (for Be, acceptor, Be-implanted and annealed, variable temperature Hall).", "Measured on GaN (P63mc): defect level above the valence band 1.1 eV (for Be, acceptor, approximate, from broad PL band assuming conduction band to acceptor recombination, photoluminescence).", "Measured on GaN (wurtzite, P63mc): defect level above the valence band 0.09 eV (for Be, acceptor, Ga site)."], "structure": {"cell": {"a": 3.183, "c": 5.183}, "sites": [["Ga", "2b", "1/3", "2/3", 0], ["N", "2b", "1/3", "2/3", 0.3768]], "relaxed_in": "r²SCAN", "starting_structure": "a calculated one from the Materials Project"}, "ground_state": {"method": "r²SCAN", "program": "our DFT code", "energy_above_hull_meV_per_atom": 0, "magnetic_order": "none"}, "notes_on_the_results": {"notes": ["VASP then relaxed the perfect cell and three of the defect's structures in DD-RSH-CAM, on the same lattice. The perfect cell's atoms hardly moved. The valence-band top is the perfect cell's highest level, moved by r²SCAN's step from its k-point to the true top, and the gap of 3.6 eV is DD-RSH-CAM's by our DFT code. DD-RSH-CAM's share of exact exchange falls from 100% at short range to 18% at long range, which is the inverse of the crystal's electronic permittivity, and is half way between at 0.3 Å.", "With r²SCAN, VASP also relaxed the states that are stable or nearly so in a larger supercell, of 140 atoms whose images lie 12.2 Å apart, and corrected them likewise. That changed their energies by 0.00 eV at 0 and −0.04 eV at −1. DD-RSH-CAM wasn't run in that cell, and its energies at those charges are given the same changes.", "As the Fermi level rises through the gap, the defect's charge goes from 0 to −1. (0/−1) lies 1.09 eV above the valence-band top and 2.54 eV below the conduction-band bottom. No positive state was found to be stable in the gap.", "Counting from the valence-band top, the study from r²SCAN's energies, in HSE06's gap of 3.2 eV, has (0/−1) shallow, about 0.14 eV from the valence-band top by a hydrogen-like model.", "At a charge of −1, it has 4 N at 1.83 Å, where Ga had 4 N at 1.95 Å. At a charge of 0, with one unpaired electron and 70% of the atoms' spin on one N, it has 3 N at 1.69 to 1.74 Å, where Ga had 4 N at 1.95 Å, and lies 0.4 Å off the site.", "At a charge of +1 it can rearrange, but the best such structure that was found misses being stable by 0.65 eV where it comes nearest: it has 4 N at 1.70 to 1.78 Å, where Ga had 4 N at 1.95 Å, and 2 N atoms have moved 0.7 to 0.8 Å off their sites.", "The defect's own relaxation in DD-RSH-CAM gained 0.02 eV at +1, 0.53 eV at 0 and 0.01 eV at −1.", "At a charge of 0 the defect can capture an electron from the conduction-band bottom, which frees 2.54 eV. The atoms then move, by 2.6 amu^½ Å in mass-weighted distance, and give 1.21 eV to phonons, so the emission peaks at 1.33 eV. Of that relaxation, 0.17 eV is the correction for the cell's size, mostly for the ions' polarisation beyond it. The motion and its forces are only those within the cell. By the forces that set off that motion, the phonons' mean energy is 48 meV, and so the Huang–Rhys factor is 25. That makes the band 0.57 eV wide at half its height in the cold, and 0.66 eV at 300 K. The two states' parabolas cross 0.36 eV up, which is the classical barrier to capture without light. Any error in DD-RSH-CAM's gap passes into these energies. Stiff modes rule the phonons' mean energy, so the Huang–Rhys factor is a lower bound. This hybrid's light wasn't checked against measurement."]}, "run_times": {"this_property": ["Our DFT code, r²SCAN DFPT permittivity and Born charges with their ground state (4 atoms, 486 k-points, 486-point k-mesh for the density and further k-points of its own for the field's response): 12 s on 4 vCPUs (Intel Xeon).", "Our DFT code, RPA@r²SCAN dielectric matrix at one q-point with its ground state (4 atoms, 18 k-points, 408 empty bands, 150 eV screening cutoff): 4 s on 4 vCPUs (AMD EPYC).", "Our DFT code, DD-RSH-CAM single point (4 atoms, 245 k-points): 9 s on 16 vCPUs (AMD EPYC).", "Our DFT code, r²SCAN single point (4 atoms, 245 k-points): 5 s on 4 vCPUs (AMD EPYC).", "Our DFT code, HSE06 single point (4 atoms, 245 k-points): 9 s on 16 vCPUs (AMD EPYC).", "Our DFT code, r²SCAN single point with band energies (4 atoms, 486 k-points, bands at 4 k-points): 3 s on 4 vCPUs (AMD EPYC).", "Our DFT code, r²SCAN DFPT Γ-point phonons, permittivity and Born charges with their ground state (4 atoms, 486 k-points, 486-point k-mesh for the density and further k-points of its own for the field's response): 17 s on 4 vCPUs (AMD EPYC).", "pydefect, finite-size charge corrections, 16 runs: 2 to 3 s each on 4 vCPUs, summing to 34 s.", "Its runs, timed or not, include those on the perfect crystal, and the semilocal search for the defect's structures."]}}